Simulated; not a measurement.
{"film": "RuAl", "face": "RuAl(100)", "precursor": "Ru3(CO)12", "co_reactants": ["Al(CH3)3"], "about": "A calculated cycle of thermal atomic layer deposition (ALD), in growth on one face of the film itself, so it says nothing of nucleation on another material. Its values are calculated, and use a measurement only where they say so. The precursor and the process may never have been tried, and volatility wasn't calculated. * marks an adsorbed species, (g) a gas and (s) a solid. Formulas show which atoms are joined, and no multiple bonds.", "caveat": "In rev-vdW-DF2's tests of this slab with Cl, CO and an adatom, a finer k-mesh than the energies' moved an energy of adsorption by up to 0.02 eV (0.9%), a wider cell (where the site was the same) by 0.02 eV (0.9%), and more held layers by 0.02 eV (1.2%), where the percentages are of those energies' mean size.", "series": ["Thermal ALD on RuAl(100) with Al(CH3)3, in which the metal's precursor changes", "Thermal ALD on RuAl(100) from Ru3(CO)12, in which the co-reactant changes", "Thermal ALD from Ru3(CO)12 and Al(CH3)3, in which the film or its face changes"], "conditions": "Ru3(CO)12 at 10 Pa for 2 s, then Al(CH3)3 at 100 Pa for 10 s, each followed by 5 s in vacuum. Single Ru(CO)4 units are in equilibrium with larger molecules, which are taken to land as such units with no barrier. Single Al(CH3)3 units are in equilibrium with larger molecules, which are taken to land as such units with no barrier.", "method": {"slab": "The slab was cut from the crystal at rev-vdW-DF2's lattice (a = 2.993 Å), and is 8.8 Å thick, with its lowest 57% of atoms held and Al outermost. In rev-vdW-DF2 it had the lowest surface energy of 8 endings of 5 low-index faces that aren't polar, each in its smallest cell, at chemical potentials midway between those of the film's equilibria with its two neighbouring solids.", "dft": "Plane-wave PAW DFT in our DFT code. Each adsorbed fragment and each step was calculated alone on a slab about 11 to 14 Å wide. Learned potentials proposed poses and paths, and rev-vdW-DF2 gave the structures and the adsorbates' harmonic vibrations. r²SCAN+rVV10, optB88-vdW and RPBE are single points on those. optB88-vdW is close kin to rev-vdW-DF2, so their agreement shows little. RPBE has no dispersion, and can leave a molecule unbound on those structures, which acts as a false barrier to its landing, so its kinetics means little for bulky precursors.", "network": "The steps were listed by rule: the loss of each ligand, the scissions of small fragments, chosen transfers of H and of ligands, and the ways to volatile products. A step outside that list may be faster. A metal complex or silane that any of our cycles doses is taken only in the pose in which it lands, even where a step makes it on the face. Some have a form that is lower by 0.2 to about 2 eV, so such a step can be far too slow. No step here joins C* to C2*, which can matter. The co-reactant by itself runs on all this cycle's steps, which depend on the precursor's ligands, so its own deposit, and whether growth counts as self-limited, can differ greatly between cycles on one face.", "rates": "Harmonic transition-state theory, on the adsorbates' own modes less a saddle's lowest, with those under 50 cm⁻¹ raised to that, and ideal gases with their full entropy. There's no tunnelling, and equivalent paths count once. Diffusion and a molecule's landing in its adsorbed state are assumed to have no barrier. An atom joins or leaves a solid, with no barrier, as a bare adatom. On a flat face a lone one usually lies well above the solid, so the last ligand may leave more easily at a real step or island. A metal atom can also do so with one of the face's O, as at a kink, and in a further run with one halogen. Either can give etching, which may or may not be real. Where DFT's layers of a compound film's own elements, or of Al or Zn, gather into islands, atoms also pass straight between those and the solids, which can speed etching as well as growth, though a step's values are a lone adatom's. Other atoms first have to leave theirs.", "simulation": "Our own mean-field rate equations, with 15 sites a nm² and nothing fitted to measurements, ran from the clean face for up to 100 cycles. Residues can go on building up for thousands, so even a growth that isn't marked as still changing may later fall, or stop. By-products never return, one with a metal, Si or B but no C or H leaves no faster than its vapour pressure in that functional allows (where it isn't also a reactant, and the calculated solids and 100 Pa of O2 can make it up; RPBE's is often many powers of ten above the others', and can give false etching), and the face keeps its structure. In a cycle, residues stay on top and block the face, and a solid that their chemical potentials favour is only noted. The precursor was also run by itself, on the steps that all its cycles on this face share, and once more with its metal's carbides, nitrides, oxides and phosphides free to grow and one atomic layer of the film within reach. Any carbon of its own can also become graphite, with no barrier, in a third such run, and in no other. In those three its own O, and its N except on a nitride, are crowded as its other fragments are. No other solid has a surface of its own, so the model can miss the growth of an oxide that ends a real window. The cycles ended sooner only where they repeated exactly, or were very slow to integrate. Any others are marked as still changing if their deposit varied by over 5% plus 0.005 atoms a nm² in the last 30, unless they swing. A swing's mean can depend on the time steps. The metal and each calculated compound of the film's two elements can grow, with no barrier to nucleation or to mixing, though a bare metal atom reaches a compound only through its pure solid, and one atomic layer of the earlier film can react in each cycle, or in the whole of a reactant's run by itself. Many windows rest on that depth. Bare foreign adatoms that are under 1e-20 a site name no solid, unless the face also holds islands of them, or bare carbon chains.", "crowding": "A fragment's binding weakens as in DFT's layers of it, or of one with the same two or more atoms other than H, and steeply beyond the densest, which a small cell can make too sharp for a large ligand. Any other, and NH3, is raised by the layer's spreading pressure times its van der Waals footprint, and if it's volatile by at most its binding. Any attraction in DFT's layers is left out, unless single atoms gather into islands. A gas with a calculated vapour pressure counts as volatile above 1e-4 Pa, a sharp switch that can itself start or stop the growth. Only this cycle's own layers lend their curves, so another cycle on this face may crowd the same fragment differently. A molecule that may lie on top of the layer takes almost no room, so one that evaporates slowly can pile up past a layer. A metal complex's saddle is raised as its reactants are, and any other by the mean of its two sides. There are no hydrogen bonds between unlike species, so NH3 and H2O are hindered too much. In 5678 of our rev-vdW-DF2 calculations of a fragment or a saddle in a layer of another, made after this rule was chosen, the mean rise was 0.52 eV, and 0.80 eV by this rule, whose mean error was 0.50 eV (77% of the rises' mean size). 40% of those layers were of O, CO, Cl or F, and 75% on pure metals. A full layer can jam, since a step's products need their whole size in it, which can give a false lack of growth. Growth can be very sensitive to those sizes: making one residue 7% smaller cut one cycle's a hundredfold, and giving fragments that differ only in H their own sizes, in place of one, moved some onsets by over 200 K, in several functionals alike. The model also assumes that H crowds only H, that bare metal atoms crowd only each other, that a co-reactant's own O, N, halogen, Si, B, Al or Zn species crowd only each other (but for O beside a halide or oxide precursor), and that all the rest crowd each other. In DFT's layers those groups do crowd each other. The assumption stands in for a real layer's defects and for reactions on top of it, so the groups' amounts can add up to more than a real face holds. One further run has a single group."}, "checks_against_measurements": ["This model missed our pass mark against published processes (70% of each outcome right, and temperatures within 50 K, better than guessing their median and 75% in order). So did an earlier version, whose cases guided its changes. It ran at its own doses, on flat faces, and is fitted to no case, but wasn't built blind to any. Growth counted, self-limited or not, at any temperature that the paper tried, unless one foreign solid stayed favoured. The figures are rev-vdW-DF2's. Its new cases are too few for a pass. Of 6 processes that grew the metal, it grew it in 3, but all of those are just old cases with one more dose. In 6 that grew an oxide or a nitride, it grew no metal, but nothing else either. For 7 precursors, its temperatures of decomposition were a mean 219 K from the published ones (42% of the absolute temperature; +162 K with its sign), or 120 K (23%; +40 K) if their carbon can become graphite, against 85 K for guessing their median. Many of the published ones are only upper bounds, and one is disputed. On the old cases, which are no test of the changes, it grew the metal in 19 of the 24 that did (RPBE in 4, and rev-vdW-DF2 in 2 if every adsorbate crowds every other), and wrongly in 3 of the 11 that didn't. It was off by 78 K (16%; +58 K) in 18 lowest reported temperatures of growth, against 47 K for guessing, and by 267 K (50%; +255 K) in 8 of decomposition, or 126 K (24%; +37 K) with graphite, against 86 K. Temperatures outside 50 to 650 °C count as those ends, and without graphite 9 of the 15 precursors didn't decompose below 650 °C. Most of the processes that grew the metal burn the ligands of Ru, Rh or Ir, and none confirms the model's growth from a chloride, or of a silicide or an aluminide.", "Against the tabulated enthalpies of 26 whole reactions of 12 precursors (halides, carbonyls and RuO₄), for each molecule of precursor, the mean absolute error was 1.57 eV (47% of the mean size) in rev-vdW-DF2, 1.59 (47%) in r²SCAN+rVV10, 1.94 (57%) in optB88-vdW and 1.76 (52%) in RPBE. Every one was too far uphill in every method, so the methods' spread doesn't show this error. VASP repeated three of them in all but RPBE, and was a further 0.05 to 0.36 eV uphill (2% to 13% of the error). In rev-vdW-DF2, 93 differences between them of over 0.3 eV (5.1 on average) were 15% off, and 95% had the right sign. So rev-vdW-DF2 missed our pass mark (0.5 eV and 15%). For 3 that burn two precursors' ligands, the mean absolute error was 5.53 eV (8.9% of the mean size) in rev-vdW-DF2, 4.46 (7.1%) in r²SCAN+rVV10, 5.67 (9.1%) in optB88-vdW and 4.88 (7.8%) in RPBE. So rev-vdW-DF2 missed our pass mark (the same).", "Against 15 barriers of small molecules on Ru, Rh, Ir and NiAl, derived from measurements (three are those of functionals that match molecular beams, one of them RPBE), the mean absolute error was 0.41 eV (46% of the mean size) in rev-vdW-DF2, 0.50 (55%) in r²SCAN+rVV10, 0.35 (39%) in optB88-vdW and 0.16 (18%) in RPBE. On average rev-vdW-DF2 put the 7 from the gas 0.56 eV (77%) too low, the 5 splittings on the surface 0.29 eV (31%) too low and the 3 recombinations 0.28 eV (22%) too high. In rev-vdW-DF2, 29 differences between them of over 0.2 eV (0.87 on average) were 58% off, and 86% had the right sign. So rev-vdW-DF2 missed our pass mark (0.2 eV and 25%, with differences under 50% off and 85% right in sign). RPBE met it. Trends between faces are barely tested. No measured case had a halogen, a precursor or a large ligand, or was on Mo or a silicide.", "Against 9 binding energies of H, O and small molecules on Ru, Rh and Ir, derived from measurements, the mean absolute error was 0.33 eV (29% of the mean size) in rev-vdW-DF2, 0.49 (43%) in r²SCAN+rVV10, 0.33 (29%) in optB88-vdW and 0.29 (25%) in RPBE. In rev-vdW-DF2, all of them were too strong. RPBE's error is mostly that of NH₃ and two alkanes, which it binds too weakly or not at all. In rev-vdW-DF2, 7 differences between them of over 0.2 eV (0.61 on average) were 25% off, and 100% had the right sign. So rev-vdW-DF2 missed our pass mark (0.2 eV and 25%, with differences under 50% off and 85% right in sign). Trends between faces are barely tested. No measured case had a halogen, a precursor or a large ligand, or was on Mo or a compound."], "this_network": {"fragments": 40, "steps": {"with a saddle": 59, "with no saddle on their lowest proposed path": 1}, "layers": 13}, "how_steps_are_given": "Each functional's list is the reaction energy and the barrier (electronic, in eV), and log10 of the rate constant per second at 200, 300 and 400 °C. All are for the bare face, and count from reactants that lie apart, so crowding changes them. A rate is the constant times each reactant's coverage, and a landing's is for one site at its dose's pressure. The bonds and the prefactor are rev-vdW-DF2's, and the prefactor goes with the electronic barrier at 300 °C. The lists of fastest steps rank only scissions, chosen transfers and desorption, and not additions or most other reverse steps, which may be faster.", "cycle": {"simulation": "rev-vdW-DF2's at 400 °C", "outcome": "unlimited growth, off the film's composition, with solid C favoured; the co-reactant by itself, from the clean face, goes on depositing its own metal", "its last cycle's balance for each Ru atom, to two figures, without traces but with side reactions, which an endless supply of gas can make huge": "0.98 Ru(CO)4(g) + 21 Al(CH3)3(g) → 0.1 Ru4Al13(s) + 0.58 RuAl6(s) + 16 Al(s) + 0.33 C2H2(g) + 4 CO(g) + 0.5 H2(g) + 62 CH3(g) + 0.34 CH4(g)", "route": "One closed route along that cycle's net flows, for one unit of RuAl6. Others run beside it, so its net reaction needn't be the balance. By rev-vdW-DF2's free energies, about 1e-2 Pa of each by-product would stop it, and the model lets none build up.", "net": {"reaction": "Ru(CO)4(g) + 6 Al(CH3)3(g) → RuAl6(s) + 4 CO(g) + 18 CH3(g)", "electronic energy, and free energy at 200, 300 and 400 °C with each gas at 1 bar, in eV": {"rev-vdW-DF2": [31.98, 20.95, 19.0, 17.07], "r²SCAN+rVV10": [28.82, 17.79, 15.84, 13.92], "optB88-vdW": [32.09, 21.06, 19.11, 17.18], "RPBE": [29.87, 18.83, 16.88, 14.96]}, "agreement": "The functionals agree on the sign at 300 °C, where they differ by up to 3.27 eV, or 18% of its mean size.", "by_other_methods": {"about": "Enthalpy at 298 K, partly from measurement. The gases and the solid's free atoms are in each method, in Gaussians, with rev-vdW-DF2's vibrations. The atoms condense by their elements' measured enthalpies of sublimation (CRC Handbook, 2000), and a compound forms from its elements in rev-vdW-DF2. It has no spin–orbit coupling, whose lowering of a heavy atom would put deposition further downhill. No rate or simulation uses it. Against the tabulated enthalpies of 12 reductions of gaseous halides and oxides by H₂, the mean absolute error was 0.46 eV (20% of the mean size) in ωB97M-V, 0.55 (23%) in ωB97M(2) and 0.35 (15%) in CCSD(T). So ωB97M-V missed our pass mark (0.5 eV and 15%). On the 26 reactions by which the slabs' methods were checked, the mean absolute error was 0.72 eV (21% of the mean size) in ωB97M-V, 0.85 (25%) in ωB97M(2) and 0.32 (9.4%) in CCSD(T). On the 3 that burn ligands, the mean absolute error was 1.68 eV (2.7% of the mean size) in ωB97M-V, 1.68 (2.7%) in ωB97M(2) and 0.32 (2.1%) in CCSD(T) (on the 1 that gave a value). No scored case had Rh or Ir.", "enthalpy_at_25_°C_eV": {"CCSD(T)": 28.76, "ωB97M-V": 29.79, "ωB97M(2)": 30.39}}}, "doses": [{"dose": "Ru3(CO)12", "sum": "Ru(CO)4(g) → Ru(CO)2* + 2 CO(g)", "steps": [{"step": "Ru(CO)4(g) → Ru(CO)4*", "rev-vdW-DF2": [-3.08, 0.0, 0.7, 2.8, 3.7], "r²SCAN+rVV10": [-3.14, 0.0, -1.1, 1.3, 2.9], "optB88-vdW": [-3.11, 0.0, 0.6, 2.7, 3.7], "RPBE": [-1.97, 0.0, 3.7, 3.7, 3.7]}, {"step": "Ru(CO)4* → Ru(CO)3* + CO*", "rev-vdW-DF2": [-0.68, 0.03, 12.2, 12.2, 12.3], "r²SCAN+rVV10": [-0.74, 0.0, 12.5, 12.5, 12.5], "optB88-vdW": [-0.66, 0.03, 12.2, 12.2, 12.3], "RPBE": [-0.82, 0.03, 12.2, 12.2, 12.3], "bonds_at_the_saddle": "Ru–C 2.36 Å", "log10_prefactor": 12.5}, {"step": "Ru(CO)3* → Ru(CO)2* + CO*", "rev-vdW-DF2": [0.96, 1.55, -3.7, -0.9, 1.1], "r²SCAN+rVV10": [1.18, 1.76, -6.0, -2.8, -0.6], "optB88-vdW": [0.87, 1.52, -3.4, -0.7, 1.2], "RPBE": [0.83, 1.77, -6.1, -2.9, -0.6], "bonds_at_the_saddle": "Ru–C 3.48 Å", "log10_prefactor": 12.7}, {"step": "CO* → CO(g)", "times": "2", "rev-vdW-DF2": [0.86, 0.86, 6.8, 8.2, 9.2], "r²SCAN+rVV10": [0.86, 0.86, 6.7, 8.2, 9.1], "optB88-vdW": [0.88, 0.88, 6.6, 8.0, 9.0], "RPBE": [0.59, 0.59, 9.6, 10.5, 11.1], "log10_prefactor": 15.7}]}, {"dose": "Al(CH3)3", "sum": "6 Al(CH3)3(g) + Ru(CO)2* → RuAl6(s) + 2 CO(g) + 18 CH3(g)", "steps": [{"step": "Al(CH3)3(g) → Al(CH3)3*", "times": "6", "rev-vdW-DF2": [-1.49, 0.0, 5.0, 4.9, 4.9], "r²SCAN+rVV10": [-1.71, 0.0, 5.0, 4.9, 4.9], "optB88-vdW": [-1.47, 0.0, 5.0, 4.9, 4.9], "RPBE": [-0.55, 0.0, 4.2, 3.4, 2.9]}, {"step": "Al(CH3)3* → Al(CH3)2* + CH3*", "times": "6", "rev-vdW-DF2": [0.43, 0.95, 3.7, 5.4, 6.6], "r²SCAN+rVV10": [0.63, 1.13, 1.8, 3.8, 5.3], "optB88-vdW": [0.37, 0.91, 4.1, 5.8, 6.9], "RPBE": [0.24, 0.85, 4.7, 6.3, 7.3], "bonds_at_the_saddle": "Al–C 3.68 Å", "log10_prefactor": 13.7}, {"step": "Ru(CO)2* → Ru(CO)* + CO*", "rev-vdW-DF2": [1.45, 2.0, -8.7, -5.1, -2.5], "r²SCAN+rVV10": [1.65, 2.22, -11.1, -7.0, -4.2], "optB88-vdW": [1.36, 1.98, -8.6, -5.0, -2.4], "RPBE": [1.35, 2.21, -11.0, -7.0, -4.1], "bonds_at_the_saddle": "Ru–C 3.40 Å", "log10_prefactor": 12.5}, {"step": "Al(CH3)2* → Al(CH3)* + CH3*", "times": "6", "rev-vdW-DF2": [0.34, 0.6, 6.4, 7.4, 8.2], "r²SCAN+rVV10": [0.66, 0.93, 2.8, 4.5, 5.7], "optB88-vdW": [0.33, 0.55, 6.9, 7.9, 8.6], "RPBE": [0.27, 0.68, 5.5, 6.7, 7.6], "bonds_at_the_saddle": "Al–C 3.56 Å", "log10_prefactor": 12.7}, {"step": "Ru(CO)* → Ru* + CO*", "rev-vdW-DF2": [1.42, 1.91, -8.1, -4.6, -2.2], "r²SCAN+rVV10": [1.49, 1.99, -9.0, -5.4, -2.8], "optB88-vdW": [1.35, 1.91, -8.1, -4.6, -2.2], "RPBE": [1.37, 2.17, -10.9, -7.0, -4.2], "bonds_at_the_saddle": "Ru–C 3.42 Å", "log10_prefactor": 12.2}, {"step": "Al(CH3)* → Al* + CH3*", "times": "6", "rev-vdW-DF2": [-0.21, 0.18, 10.7, 11.0, 11.3], "r²SCAN+rVV10": [-0.04, 0.4, 8.4, 9.1, 9.6], "optB88-vdW": [-0.28, 0.11, 11.5, 11.7, 11.8], "RPBE": [-0.32, 0.21, 10.4, 10.8, 11.1], "bonds_at_the_saddle": "Al–C 2.97 Å", "log10_prefactor": 12.7}, {"step": "CO* → CO(g)", "times": "2", "values": "as above"}, {"step": "CH3* → CH3(g)", "times": "18", "rev-vdW-DF2": [2.35, 2.35, -8.4, -4.3, -1.4], "r²SCAN+rVV10": [2.12, 2.12, -5.9, -2.2, 0.3], "optB88-vdW": [2.38, 2.38, -8.7, -4.5, -1.6], "RPBE": [2.03, 2.03, -5.0, -1.5, 1.0], "log10_prefactor": 16.4}, {"step": "Ru* → Ru(s)", "reaction_energy_eV": {"rev-vdW-DF2": -1.54, "r²SCAN+rVV10": -1.83, "optB88-vdW": -1.37, "RPBE": -1.11}}, {"step": "4/13 Ru(s) + Al* → 1/13 Ru4Al13(s)", "times": "13/4", "reaction_energy_eV": {"rev-vdW-DF2": -1.43, "r²SCAN+rVV10": -1.78, "optB88-vdW": -1.38, "RPBE": -1.39}}, {"step": "1/11 Ru4Al13(s) + Al* → 4/11 RuAl6(s)", "times": "11/4", "reaction_energy_eV": {"rev-vdW-DF2": -0.8, "r²SCAN+rVV10": -1.06, "optB88-vdW": -0.71, "RPBE": -0.76}}]}]}, "competing_reactions": {"fastest_steps_of_each_reactant_and_ligand": {"Ru(CO)4*": [{"step": "Ru(CO)4* → Ru(CO)3* + CO*", "values": "as above"}, {"step": "Ru(CO)4* → Ru(CO)4(g)", "rev-vdW-DF2": [3.08, 3.08, -14.6, -9.0, -5.1], "r²SCAN+rVV10": [3.14, 3.14, -15.3, -9.6, -5.6], "optB88-vdW": [3.11, 3.11, -14.9, -9.3, -5.3], "RPBE": [1.97, 1.97, -2.8, 0.7, 3.1], "log10_prefactor": 18.0}], "Al(CH3)3*": [{"step": "Al(CH3)3* → Al(CH3)3(g)", "rev-vdW-DF2": [1.49, 1.49, 3.7, 6.3, 8.1], "r²SCAN+rVV10": [1.71, 1.71, 1.4, 4.4, 6.5], "optB88-vdW": [1.47, 1.47, 3.9, 6.5, 8.2], "RPBE": [0.55, 0.55, 13.0, 13.1, 13.1], "log10_prefactor": 19.4}, {"step": "Al(CH3)3* → Al(CH3)2* + CH3*", "values": "as above"}], "CO*": [{"step": "CO* → CO(g)", "values": "as above"}, {"step": "CO* → C* + O*", "rev-vdW-DF2": [-0.47, 0.68, 4.5, 5.7, 6.5], "r²SCAN+rVV10": [-0.29, 0.87, 2.5, 4.0, 5.1], "optB88-vdW": [-0.59, 0.61, 5.3, 6.3, 7.0], "RPBE": [-0.27, 1.0, 1.1, 2.9, 4.1], "bonds_at_the_saddle": "C–O 2.13 Å", "log10_prefactor": 11.7}], "CH3*": [{"step": "CH3* → CH2* + H*", "rev-vdW-DF2": [0.78, 1.94, -7.1, -3.8, -1.4], "r²SCAN+rVV10": [1.02, 2.0, -7.7, -4.3, -1.8], "optB88-vdW": [0.7, 2.04, -8.2, -4.7, -2.2], "RPBE": [0.83, 2.09, -8.7, -5.1, -2.5], "bonds_at_the_saddle": "C–H 1.45 Å", "log10_prefactor": 13.3}, {"step": "CH3* → CH3(g)", "values": "as above"}]}, "the_precursor_alone": {"about": "One dose and purge of the precursor on the clean face at 400 °C, in rev-vdW-DF2's simulation.", "gases_given_off_less_taken_up_per_nm2": {"CO(g)": 7.5, "Ru(CO)4(g)": -3.6, "Ru3(CO)12(g)": -0.033}, "left_on_each_nm2": {"Ru(CO)2*": 3.6, "Ru(CO)*": 0.071}, "one_of_its_routes": "Ru(CO)4(g) → Ru(CO)2* + 2 CO(g)", "steps": [{"step": "Ru(CO)4(g) → Ru(CO)4*", "values": "as above"}, {"step": "Ru(CO)4* → Ru(CO)3* + CO*", "values": "as above"}, {"step": "Ru(CO)3* → Ru(CO)2* + CO*", "values": "as above"}, {"step": "CO* → CO(g)", "times": "2", "values": "as above"}]}, "by_thermodynamics": {"about": "Each reactant's most favourable overall reaction by itself or with the film, whatever its rate, among the calculated solids and this network's gases, by rev-vdW-DF2's free energy at 300 °C.", "Ru3(CO)12": {"reaction": "8 RuAl(s) + Ru3(CO)12(g) → 4 Al2O3(s) + 11 Ru(s) + 12 C(s)", "electronic energy, and free energy at 200, 300 and 400 °C with each gas at 1 bar, in eV": {"rev-vdW-DF2": [-36.63, -32.82, -32.06, -31.27], "r²SCAN+rVV10": [-39.01, -35.2, -34.44, -33.65], "optB88-vdW": [-38.18, -34.37, -33.61, -32.82], "RPBE": [-25.85, -22.04, -21.27, -20.48]}, "agreement": "The functionals agree on the sign at 300 °C, where they differ by up to 13.17 eV, or 43% of its mean size."}, "Al(CH3)3": {"reaction": "2 RuAl(s) + Al(CH3)3(g) → Ru2Al3(s) + 3/4 C(s) + 9/4 CH4(g)", "electronic energy, and free energy at 200, 300 and 400 °C with each gas at 1 bar, in eV": {"rev-vdW-DF2": [-2.11, -2.4, -2.47, -2.52], "r²SCAN+rVV10": [-2.29, -2.58, -2.64, -2.7], "optB88-vdW": [-1.95, -2.24, -2.3, -2.36], "RPBE": [-1.98, -2.27, -2.34, -2.4]}, "agreement": "The functionals agree on the sign at 300 °C, where they differ by up to 0.34 eV, or 14% of its mean size."}}, "decomposition_in_the_gas": {"method": "Single points in Gaussian bases in our DFT code, on PBE0-D3(BJ) structures, for the single steps that a search with the learned potential OrbMol-v2 found likeliest. Saddles have transition-state theory's rates, and bonds that break without one a ceiling, from rejoining at every collision. The rates are for 10 Pa of the vapour in 100 Pa of N2, and are forward ones alone, so less is lost where the products rejoin. Surfaces, chains and routes of several steps aren't counted, and can be far faster. Against 5 measured rates of silanes' and aluminium alkyls' eliminations at high pressure, the rates were off by a mean factor of 18.1 in ωB97M-V, 19.8 in PBE0-D3(BJ) and 86.0 in r²SCAN-D4. As free-energy barriers, in ωB97M-V, 8 differences between them of over 0.2 eV (0.68 on average) were 29% off, and 100% had the right sign. So ωB97M-V missed our pass mark (tenfold, with differences under 50% off and 85% right in sign). No transition metal's rate was checked, nor the slowing at low pressure. These rates aren't in the simulation.", "Ru3(CO)12": {"fastest_at_400_°C": "Ru(CO)4 → Ru(CO)3 + CO", "log10 of a ceiling on the calculated channels' forward rate per second at 200, 300 and 400 °C": {"ωB97M-V": [-1.8, 1.8, 3.9], "PBE0-D3(BJ)": [0.5, 3.7, 4.4], "r²SCAN-D4": [1.1, 4.1, 5.3], "ωB97M(2)": [-1.0, 2.4, 4.8]}, "notes_on_the_results": {"doubts": ["The splitting of Ru3(CO)12 isn't counted as decomposition. In ωB97M-V, under 0.1% of the formula units in 10 Pa are single Ru(CO)4 at 100 °C, and 94.7% at 400 °C. The total lacks their reactions with each other, and the oligomers' own channels, but for a neutral ligand's loss."]}}, "Al(CH3)3": {"fastest_at_400_°C": "Al(CH3)3 → Al(CH3)2 + CH3", "log10 of a ceiling on the calculated channels' forward rate per second at 200, 300 and 400 °C": {"ωB97M-V": [-21.6, -14.8, -9.9], "PBE0-D3(BJ)": [-18.9, -12.6, -8.1], "r²SCAN-D4": [-17.6, -11.4, -7.1], "ωB97M(2)": [-21.1, -14.3, -9.6], "CCSD(T)": [-20.3, -13.7, -9.0]}}}}, "simulated_growth": {"about": "Simulated every 25 °C. Growth is the metal's atoms a nm² in the last cycle, and counts from 0.15. It's unlimited, as in chemical vapour deposition, if it's over 30 or if a dose of the precursor by itself still deposits over a quarter as much after 200 to 1,900 s of it, on the shared steps, which lack any traps or routes that this cycle's add. That deposit may then still be changing, by tenfold or more. What one reactant deposits otherwise is named at about that share, and etching is a net loss of the metal. Such rates assume an endless supply of gas. Self-limited growth needn't be saturated, since the cycle may clear the residues that stop a reactant by itself. A window is where growth is self-limited, the metal's share of the deposit is within 9 at.% of the film's, the precursor doesn't go on depositing with its residues, and no foreign solid is named. One is named only if it's favoured at the end of every dose (in unlimited growth, of the precursor's), among the elements and the incomplete set of compounds, nearly all binary, that were calculated. The face also has to hold over one atom a nm² of each of its foreign elements, even if only in whole ligands, so a solid may be favoured within a window too. Of several, the one that gains most for each of its atoms is named, though another may be more stable. All four functionals put every checked deposition from a halide, a carbonyl or RuO4 too far uphill, by about half of its enthalpy's mean size, so a lack of growth, or etching, may be false even where they agree.", "doubt": "Any metal from the precursor by itself grows at this compound face's rates, though it would soon cover the face, so such growth may be false. The precursor's carbon has no sink in the model's main runs, so any that stays shuts the face, and limits the growth by assumption. A lack of deposition by the precursor alone, or a window's upper end, is therefore no sign that it's stable. In the other limit, if its carbon can also become graphite with no barrier, which may be too easy, the precursor alone first goes on depositing at 425 °C in rev-vdW-DF2. Only bare C atoms and chains become graphite, so any other fragments can jam the face, and delay that by over 100 K.", "rev-vdW-DF2": {"outcomes": {"50 to 225 °C": "no growth of RuAl, with solid C favoured", "250 to 300 °C": "no growth of RuAl, with solid Al2O3 favoured", "325 to 350 °C": "no growth of RuAl, with solid Al2O3 favoured; the co-reactant by itself, from the clean face, goes on depositing its own metal", "375 °C": "the cycles deposit an excess of the co-reactant's metal, with solid C favoured; the co-reactant by itself, from the clean face, goes on depositing its own metal", "400 to 425 °C": "unlimited growth, off the film's composition, with solid C favoured; the co-reactant by itself, from the clean face, goes on depositing its own metal", "450 to 525 °C": "unlimited growth, off the film's composition, with solid Al2O3 favoured; the co-reactant by itself, from the clean face, goes on depositing its own metal", "550 to 650 °C": "unlimited growth, off the film's composition, with solid C favoured; the co-reactant by itself, from the clean face, goes on depositing its own metal"}, "°C": [100, 150, 200, 250, 300, 350, 400], "Ru in a cycle": [0, 0, 0, 0, 0, 0.0088, 0.17], "Al in a cycle": [0, 0, 0, 0, 0, 0.069, 3.7], "Ru from the precursor alone, with no sink for its carbon": [0, 0, 0, 0, 0, 0, 0.056], "Ru from the precursor alone, if its residues can form solids, and its carbon graphite, with no barrier": [0, 0, 0, 0, 0, 0, 0.056], "atoms from Al(CH3)3 alone, in one dose after a long exposure of the clean face": [0, 0, 0.0091, 0, 0.023, 0.56, 5.3], "still_changing_in_the_last_cycle": "350 °C", "C left in broken ligands by its first dose": [0.0063, 0.012, 0.0069, 0, 0, 0, 0], "at_350_°C_where_the_cycles_give_no_growth": {"left_on_each_nm2": {"Ru(CO)2*": 3.1, "Al*": 2.0, "Ru(CO)*": 0.87}, "most_limiting_step": "None was confirmed. Making Ru(CO)* → Ru* + CO* ten times faster both ways raises the growth a few cycles later from 0.0091 to 0.048, the most of 11 tried that pile up no residue, but that gain fades. Over the last 20 of 200 more cycles the mean growth is 0.015 with that haste, and 0.012 without. No other step was followed so long."}}, "r²SCAN+rVV10": {"outcomes": {"50 to 250 °C": "no growth of RuAl, with solid C favoured", "275 to 300 °C": "no growth of RuAl, with solid C favoured; the co-reactant by itself, from the clean face, goes on depositing its own metal", "325 to 400 °C": "no growth of RuAl, with solid Al2O3 favoured; the co-reactant by itself, from the clean face, goes on depositing its own metal", "425 to 450 °C": "the cycles deposit an excess of the co-reactant's metal, with solid C favoured; the co-reactant by itself, from the clean face, goes on depositing its own metal", "475 to 650 °C": "unlimited growth, off the film's composition, with solid C favoured; the co-reactant by itself, from the clean face, goes on depositing its own metal"}, "°C": [100, 150, 200, 250, 300, 350, 400], "Ru in a cycle": [0, 0, 0, 0, 0, 0, 0.0051], "Al in a cycle": [0, 0, 0, 0, 0, 0.012, 0.22], "Ru from the precursor alone, with no sink for its carbon": [0, 0, 0, 0, 0, 0, 0], "Ru from the precursor alone, if its residues can form solids, and its carbon graphite, with no barrier": [0, 0, 0, 0, 0, 0, 0], "atoms from Al(CH3)3 alone, in one dose after a long exposure of the clean face": [0, 0, 0.0057, 0.021, 0.78, 8.7, 68], "C left in broken ligands by its first dose": [0, 0, 0, 0, 0, 0, 0], "at_400_°C_where_the_cycles_give_no_growth": {"left_on_each_nm2": {"Al*": 6.6, "Ru(CO)2*": 3.6, "Ru(CO)*": 0.16}, "most_limiting_step": "Ru(CO)2* → Ru(CO)* + CO*, in the dose and purge of Al(CH3)3. Its barrier on the bare face is 2.22 eV. Made ten times faster both ways, it raises the growth a few cycles later from 0.0052 to 0.015, the most of 10 tried that pile up no residue. Over the last 20 of 200 more cycles the mean growth is 0.041 with that haste, and 0.0053 without."}}, "optB88-vdW": {"outcomes": {"50 to 225 °C": "no growth of RuAl, with solid C favoured", "250 to 325 °C": "no growth of RuAl, with solid Al2O3 favoured", "350 °C": "no growth of RuAl, with solid Al2O3 favoured; the co-reactant by itself, from the clean face, goes on depositing its own metal", "375 °C": "no growth of RuAl, with solid C favoured; the co-reactant by itself, from the clean face, goes on depositing its own metal", "400 to 425 °C": "unlimited growth, off the film's composition, with solid C favoured; the co-reactant by itself, from the clean face, goes on depositing its own metal", "450 to 550 °C": "unlimited growth, off the film's composition, with solid Al2O3 favoured; the co-reactant by itself, from the clean face, goes on depositing its own metal", "575 to 650 °C": "unlimited growth, off the film's composition, with solid C favoured; the co-reactant by itself, from the clean face, goes on depositing its own metal"}, "°C": [100, 150, 200, 250, 300, 350, 400], "Ru in a cycle": [0, 0, 0, 0, 0, 0.011, 0.21], "Al in a cycle": [0, 0, 0, 0, 0, 0.096, 2.9], "Ru from the precursor alone, with no sink for its carbon": [0, 0, 0, 0, 0, 0, 0.068], "Ru from the precursor alone, if its residues can form solids, and its carbon graphite, with no barrier": [0, 0, 0, 0, 0, 0, 0.068], "atoms from Al(CH3)3 alone, in one dose after a long exposure of the clean face": [0, 0, 0.0087, 0, 0.008, 0.31, 3.1], "still_changing_in_the_last_cycle": "350 °C", "C left in broken ligands by its first dose": [0.053, 0.11, 0.054, 0.024, 0.015, 0.0075, 0.006], "at_375_°C_where_the_cycles_give_no_growth": {"left_on_each_nm2": {"Al*": 9.2, "Ru(CO)2*": 2.6, "Ru(CO)*": 1.5}, "most_limiting_step": "Ru(CO)2* → Ru(CO)* + CO*, in the dose and purge of Al(CH3)3. Its barrier on the bare face is 1.98 eV. Made ten times faster both ways, it raises the growth a few cycles later from 0.06 to 0.14, the most of 9 tried that pile up no residue. Over the last 20 of 200 more cycles the mean growth is 0.16 with that haste, and 0.06 without."}}, "RPBE": {"outcomes": {"50 to 375 °C": "no growth of RuAl, with solid C favoured", "400 to 475 °C": "no growth of RuAl, with solid C favoured; the co-reactant by itself, from the clean face, goes on depositing its own metal", "500 °C": "unlimited growth, with solid C favoured; the co-reactant by itself, from the clean face, goes on depositing its own metal", "525 to 550 °C": "unlimited growth, off the film's composition, with solid C favoured; the co-reactant by itself, from the clean face, goes on depositing its own metal", "575 to 650 °C": "unlimited growth, off the film's composition, with solid C favoured"}, "°C": [100, 150, 200, 250, 300, 350, 400], "Ru in a cycle": [0, 0, 0, 0, 0, 0, 0], "Al in a cycle": [0, 0, 0, 0, 0, 0, 0], "Ru from the precursor alone, with no sink for its carbon": [0, 0, 0, 0, 0, 0, 0], "Ru from the precursor alone, if its residues can form solids, and its carbon graphite, with no barrier": [0, 0, 0, 0, 0, 0, 0], "atoms from Al(CH3)3 alone, in one dose after a long exposure of the clean face": [0, 0, 0, 0.021, 0.059, 0.11, 0.18], "still_changing_in_the_last_cycle": "450 °C", "C left in broken ligands by its first dose": [0, 0, 0, 0, 0, 0, 0], "at_400_°C_where_the_cycles_give_no_growth": {"left_on_each_nm2": {"Ru(CO)2*": 3.3, "Ru(CO)*": 0.51}, "most_limiting_step": "Ru(CO)* → Ru* + CO*, in the dose and purge of Al(CH3)3. Its barrier on the bare face is 2.17 eV. Made ten times faster both ways, it raises the growth a few cycles later from 0.0008 to 0.0073, the most of 9 tried that pile up no residue. Over the last 20 of 200 more cycles the mean growth is 0.0055 with that haste, and 0.0018 without. It makes a bare adatom, which real growth may not need."}}, "rev-vdW-DF2, if every adsorbate crowds every other": {"50 to 225 °C": "no growth of RuAl, with solid C favoured", "250 to 325 °C": "no growth of RuAl, with solid Al2O3 favoured", "350 °C": "no growth of RuAl, with solid Al2O3 favoured; the co-reactant by itself, from the clean face, goes on depositing its own metal", "375 °C": "no growth of RuAl, with solid C favoured; the co-reactant by itself, from the clean face, goes on depositing its own metal", "400 to 450 °C": "unlimited growth, off the film's composition, with solid C favoured; the co-reactant by itself, from the clean face, goes on depositing its own metal", "475 to 525 °C": "unlimited growth, off the film's composition, with solid Al2O3 favoured; the co-reactant by itself, from the clean face, goes on depositing its own metal", "550 to 650 °C": "unlimited growth, off the film's composition, with solid C favoured; the co-reactant by itself, from the clean face, goes on depositing its own metal"}}, "one_simulated_cycle": {"about": "Cycle 82 of rev-vdW-DF2's simulation at 400 °C, on each nm². Only the largest amounts are given.", "doses": [{"dose": "Ru3(CO)12", "gases_given_off_less_taken_up": {"CO(g)": 0.46, "Ru(CO)4(g)": -0.17}, "left_after_its_purge": {"Al*": 8.5, "Ru(CO)2*": 2.8, "Ru(CO)*": 1.3}, "change_in_solids": {"Al(s)": -0.22, "RuAl6(s)": 0.022}}, {"dose": "Al(CH3)3", "gases_given_off_less_taken_up": {"CH3(g)": 11, "Al(CH3)3(g)": -3.7, "CO(g)": 0.23, "H2(g)": 0.086, "CH4(g)": 0.058, "C2H2(g)": 0.057}, "left_after_its_purge": {"Al*": 8.5, "Ru(CO)2*": 2.7, "Ru(CO)*": 1.3}, "change_in_solids": {"Al(s)": 3.1, "RuAl6(s)": 0.079}}]}, "simulated_window_up_to_400_°C": {"rev-vdW-DF2": "none", "r²SCAN+rVV10": "none", "optB88-vdW": "none", "RPBE": "none", "agreement": "No functional has one.", "rev-vdW-DF2, if every adsorbate crowds every other": "none"}}